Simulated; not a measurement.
{"formula": "NiMn2O6", "space_group": "P-31m", "property": "relaxed structure and formation energy", "method": {"name": "r²SCAN+U+rVV10 (U = 2.4 eV on Ni and 1.7 eV on Mn)", "program": "dft", "known_error": "On oxides and halides with a U in our tests, it missed measured formation enthalpies by 0.03 eV per atom and volumes by 2% on average. Its competing phases and elements may have used any of our builds. Put on one zero, their energies agreed within 0.13 meV per atom in nine of ten, but about one magnetic run in fifty ended in another state."}, "notes": ["A learned potential took the relaxation's first steps, and DFT finished it. No distortion of lower symmetry was looked for, except any that an order of spins or orbitals brings, so the crystal may be unstable against one.", "The hull is built from a list of measured and predicted phases of these elements, in the same method. Most of those were relaxed by a learned potential and then loosely by DFT, which in a few left the potential's cell as it was.", "The energies of the metals with a U, and of O₂, F₂ and Cl₂, each have a shift that is fitted to measured formation enthalpies.", "The formation energy is relative to Ni's fitted energy, Mn's fitted energy and O₂'s fitted energy.", "In our tests on oxides, the gap in r²SCAN with a U missed measured ones by 0.5 eV on average, and was about as often too wide as too narrow.", "r²SCAN+U+rVV10 can choose the wrong magnetic order, or give one to a crystal that really has none."], "structure": {"cell": {"a": 4.904, "c": 4.42}, "sites": [["Ni", "1a", 0, 0, 0], ["Mn", "2c", "1/3", "2/3", 0], ["O", "6k", 0.3288, 0, 0.2147]], "relaxed_in": "r²SCAN+U+rVV10 (U = 2.4 eV on Ni and 1.7 eV on Mn)", "before_relaxation": {"source": "a calculated one from the Alexandria database", "space_group": "P-31m", "cell": {"a": 5.015, "c": 4.541}, "sites": [["Ni", "1a", 0, 0, 0], ["Mn", "2c", "1/3", "2/3", 0], ["O", "6k", 0.328, 0, 0.2098]]}}, "values": {"formation_energy_eV_per_atom": -1.389, "energy_above_hull_meV_per_atom": 148, "band_gap_eV": 1.48, "gap_is_direct": false, "least_direct_gap_eV": 1.66, "density_g_per_cm3": 4.77, "volume_Å3_per_atom": 10.23, "magnetic_order": "ferromagnetic", "kind_of_order_is_decided_in_this_method": true, "net_moment_μB_per_formula_unit": 6.0, "dimensions_of_bonding": 2, "is_polar": false, "nearest_neighbours_Å": {"Ni–O": 1.87, "Mn–O": 1.9}, "neighbours": {"Ni": "6 O at 1.87 Å [NiO₆ octahedron, angles 83 to 97°]", "Mn": "6 O at 1.90 Å [MnO₆ octahedron, angles 82 to 97°]", "O": "1 Ni at 1.87 Å and 2 Mn at 1.90 Å"}, "shortest_distances_of_other_pairs_Å": {"Ni–Mn": 2.83, "Mn–Mn": 2.83}, "lowest_mixture_of_other_formulas": [{"formula": "NiMnO3", "space_group": "R-3", "share_of_atoms": 0.556, "formation_energy_eV_per_atom": -1.657, "structure_is_from": "the Materials Project"}, {"formula": "MnO2", "space_group": "P4_2/mnm", "share_of_atoms": 0.333, "formation_energy_eV_per_atom": -1.849, "structure_is_from": "the Materials Project"}, {"formula": "O2", "share_of_atoms": 0.111}], "energy_above_that_mixture_meV_per_atom": 148}, "notes_on_the_results": {"notes": ["Through its 6 O, Ni shares edges with 6 Mn. Through its 6 O, Mn shares edges with 3 Ni and 3 Mn.", "The strongest bonds, judged by their lengths, form layers, and the shortest contact between those is O–O at 2.99 Å.", "Another structure of this formula, one built by analogy with a form of NiV₂O₆, in space group P-1, lies 27 meV per atom below the crystal. That structure has a formation energy of −1.416 eV per atom and 8.9 Å³ per atom, and is listed with 27 atoms in its primitive cell. On its own mesh of k-points, that structure's gap is 0.8 eV in r²SCAN+U+rVV10 (a full calculation may find another magnetic order, and a gap that differs by about 1 eV).", "Occupations of the d shells' natural orbitals, out of 1 for each spin, with U = 1.7 eV on Mn and 2.4 eV on Ni: Ni, majority 1.00 × 2, 0.99, 0.58 × 2 and minority 1.00 × 3, 0.48 × 2; Mn, majority 0.99 × 3, 0.51 × 2 and minority 0.33 × 2, 0.11 × 3.", "The band gap is indirect, from a point near k = (0.39, −0.2, 0.14) to a point near k = (0.64, −0.28, 0.33). Both edges of the gap belong to the majority spin. The least direct gap within one spin lies at a point near k = (0.56, −0.28, 0.27). Here k is in the reciprocal axes of the conventional cell."]}, "run_times": {"relaxation_and_ground_state": ["The learned potential PET-OMat, first guess at the structure, which DFT may not use (9 atoms): 9 s on 4 vCPUs (AMD EPYC).", "r²SCAN+U+rVV10 single point, 10 runs: from 5 s (9 atoms, 5×5×5 k-mesh, light settings) to 13 s (9 atoms, 96 k-points, spin-polarised) on 4 vCPUs (Intel Xeon), summing to 86 s.", "r²SCAN+U+rVV10 single point, 5 runs (spin-polarised, light settings): from 8 s (18 atoms, 96 k-points) to 37 s (36 atoms, 48 k-points) on 16 vCPUs (Intel Xeon), summing to 75 s.", "r²SCAN+U+rVV10 relaxation (9 atoms, 96 k-points, spin-polarised, 9 steps): 21 s on 4 vCPUs (Intel Xeon).", "r²SCAN+U+rVV10 relaxation, 7 runs (spin-polarised): from 8 s (9 atoms, 5×5×5 k-mesh, 2 steps) to 51 s (18 atoms, 320 k-points, 2 steps) on 16 vCPUs, summing to 2.4 min.", "r²SCAN+U+rVV10 single point with band energies, 3 runs (9 atoms, 640 k-points, spin-polarised): from 11 s (bands at 97 k-points) to 13 s (bands at 38 k-points) on 16 vCPUs (Intel Xeon), summing to 35 s.", "Together these used 75 vCPU-minutes."]}}